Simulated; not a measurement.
{"formula": "Ba4SeSI2", "space_group": "P2/m", "property": "band gap", "method": {"name": "HSE06, without phonons or spin–orbit coupling, but for the values that name the coupling", "program": "dft", "known_error": "In our tests HSE06 closed several narrow gaps, of up to 0.3 eV, and an optical one of 0.75 eV. A zero can also be false where the real crystal has a lower symmetry."}, "notes": ["The calculation keeps the crystal's symmetry, so it could miss a gap that needs orbitals or charges to order, or atoms to pair."], "values": {"band_gap_eV": 0.0, "band_gap_with_spin_orbit_eV": 0.0}, "structure": {"cell": {"a": 8.056, "b": 4.65, "c": 8.466, "beta": 108.49}, "sites": [["Ba", "2m", 0.27, 0, 0.7904], ["Ba", "2n", 0.2446, 0.5, 0.2138], ["Se", "1a", 0, 0, 0], ["S", "1e", 0.5, 0.5, 0], ["I", "1f", 0, 0.5, 0.5], ["I", "1g", 0.5, 0, 0.5]], "relaxed_in": "r²SCAN+rVV10", "starting_structure": "a calculated one from the Alexandria database"}, "ground_state": {"method": "r²SCAN+rVV10", "program": "dft", "energy_above_hull_meV_per_atom": 1, "band_gap_eV": 0.0, "band_gap_with_spin_orbit_eV": 0.0, "magnetic_order": "none"}, "notes_on_the_results": {"notes": ["When HSE06 is made self-consistent with spin–orbit coupling, there is still no gap."]}, "run_times": {"this_property": ["HSE06 single point with band energies (8 atoms, 54 k-points, bands at 12 k-points): 31 s on 16 vCPUs (Intel Xeon).", "r²SCAN+SOC single point with band energies (8 atoms, 100 k-points, with a search for the band edges over many further k-points): 22 s on 16 vCPUs (Intel Xeon).", "HSE06+SOC single point with band energies (8 atoms, 54 k-points, bands at 1 k-point): 2.9 min on 32 vCPUs (Intel Xeon).", "r²SCAN single point (8 atoms, 32 k-points): 5 s on 4 vCPUs (AMD EPYC).", "r²SCAN single point (8 atoms, 300 k-points): 12 s on 16 vCPUs (Intel Xeon).", "r²SCAN single point with band energies (8 atoms, 144 k-points, bands at 236 k-points): 17 s on 16 vCPUs (Intel Xeon).", "Together these used 1.9 vCPU-hours."]}}